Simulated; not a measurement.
{"formula": "Y3Au", "space_group": "Pnma", "property": "relaxed structure and formation energy", "method": {"name": "r²SCAN", "program": "our DFT code", "known_error": "On alloys and other crystals with few anions or none in our tests, it missed measured formation enthalpies by 0.05 eV per atom and volumes by 1.5% on average. Its competing phases and elements may have used any of our builds. Put on one zero, their energies agreed within 0.13 meV per atom in nine of ten, but about one magnetic run in fifty ended in another state."}, "notes": ["A learned potential took the relaxation's first steps, and DFT finished it. No distortion of lower symmetry was looked for, except any that an order of spins or orbitals brings, so the crystal may be unstable against one.", "The values with spin–orbit coupling rest on a further run, with no atom moved and the spins started along c. All the others leave it out. In our tests on six compounds, our DFT code and VASP differed by 0.01 eV per atom on average in the coupling's effect on the formation energy.", "The hull is built from a list of measured and predicted phases of these elements, in the same method. Most of those were relaxed by a learned potential and then loosely by DFT, which in a few left the potential's cell as it was.", "In our tests the cohesive energies of 22 transition metals missed by 0.4 eV per atom on average, and a compound carries its elements' errors in proportion.", "The states at the Fermi level are averaged over about 0.1 eV.", "A label such as Y1 counts that element's sites, in the structure's order.", "The formation energy is relative to hcp Y (ferromagnetic in r²SCAN, unlike the real metal; the moments lower that metal by about 40 meV per Y atom) and fcc Au.", "Our list of phases has no other structure of this formula, so none was compared."], "caution": "Some of these results are doubtful; see the notes after them.", "values": {"formation_energy_eV_per_atom": -0.508, "energy_above_hull_meV_per_atom": 23, "cohesive_energy_eV_per_atom": 4.45, "band_gap_eV": 0.0, "states_at_fermi_level_per_eV_per_atom": 0.95, "unenhanced_sommerfeld_coefficient_mJ_per_K2_per_mol_of_atoms": 2.24, "density_g_per_cm3": 6.62, "volume_Å3_per_atom": 29.09, "magnetic_order": "ferromagnetic", "kind_of_order_is_decided_in_this_method": true, "net_moment_μB_per_formula_unit": 0.48, "formation_energy_with_spin_orbit_eV_per_atom": -0.536, "band_gap_with_spin_orbit_eV": 0.0, "states_at_fermi_level_with_spin_orbit_per_eV_per_atom": 0.93, "dimensions_of_bonding": 3, "is_polar": false, "nearest_neighbours_Å": {"Y–Au": 2.92}, "neighbours": {"Y1": "2 Au at 2.92 Å (132° apart) and 8 Y (2 at 3.61, 4 at 3.69 and 2 at 3.73 Å)", "Y2": "3 Au (1 at 2.92, 1 at 2.98 and 1 at 3.48 Å, the nearest two 97° apart) and 10 Y at 3.61 to 3.77 Å", "Au": "8 Y (4 at 2.92, 2 at 2.98 and 2 at 3.48 Å)"}, "lowest_mixture_of_other_formulas": [{"formula": "Y2Au", "space_group": "Pnma", "share_of_atoms": 0.75, "formation_energy_eV_per_atom": -0.709, "structure_is_from": "the Materials Project"}, {"formula": "Y", "share_of_atoms": 0.25}], "energy_above_that_mixture_meV_per_atom": 23}, "structure": {"cell": {"a": 7.11, "b": 9.91, "c": 6.605}, "sites": [["Y", "4c", 0.021, 0.25, 0.1313], ["Y", "8d", 0.1834, 0.0596, 0.6836], ["Au", "4c", 0.3946, 0.25, 0.9485]], "relaxed_in": "r²SCAN", "before_relaxation": {"source": "a calculated one from the Alexandria database", "space_group": "Pnma", "cell": {"a": 7.013, "b": 9.807, "c": 6.683}, "sites": [["Y", "4c", 0.0147, 0.25, 0.12], ["Y", "8d", 0.1951, 0.0557, 0.6932], ["Au", "4c", 0.41, 0.25, 0.9582]]}}, "notes_on_the_results": {"notes": ["The relaxed crystal is itself among the listed phases, one from Alexandria.", "DFT often gives a metal weak moments that the real one lacks, so this one's may not be real."]}, "run_times": {"relaxation_and_ground_state": ["The learned potential PET-MAD, first guess at the structure, which DFT may not use (16 atoms): 11 s on 4 vCPUs (AMD EPYC).", "Our DFT code, r²SCAN single point, 2 runs (16 atoms): 21 s (24 k-points, spin-polarised) and 29 s (200 k-points) on 4 vCPUs (Intel Xeon 6975P-C).", "Our DFT code, r²SCAN single point (16 atoms, 200 k-points, spin-polarised): 47 s on 16 vCPUs (AMD EPYC).", "Our DFT code, r²SCAN relaxation, 2 runs (16 atoms, 90 k-points): 4 s (6 steps) and 5 s (spin-polarised, 5 steps) on one H100 GPU.", "Our DFT code, r²SCAN single point (16 atoms, 96 k-points, light settings): 23 s on 4 vCPUs (AMD EPYC).", "Our DFT code, r²SCAN single point, 7 runs (16 atoms, 96 k-points, spin-polarised, light settings): 18 to 63 s each on 16 vCPUs (AMD EPYC), summing to 5.0 min.", "Our DFT code, r²SCAN single point with band energies (16 atoms, 200 k-points, bands at 116 k-points, spin-polarised): 54 s on 16 vCPUs (AMD EPYC).", "Our DFT code, r²SCAN single point with density of states (16 atoms, 54 k-points, 432-point k-mesh for the density of states, spin-polarised): 28 s on 16 vCPUs (AMD EPYC).", "Our DFT code, r²SCAN+SOC single point with density of states (16 atoms, 54 k-points, 432-point k-mesh for the density of states): 6.2 min on 16 vCPUs (AMD EPYC).", "Together these used 3.6 vCPU-hours and 8 s of an H100."]}}